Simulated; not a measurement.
{"material": "amorphous SiO₂/largely crystalline HfO₂ with an oxide layer of 75% Mg and 25% Ba", "family": "dipole layers between amorphous silica and largely crystalline hafnia", "design": {"dopant": "Mg", "codopant": "Ba", "share": 25}, "added_cations_1e14_per_cm2": {"Ba": 1.81, "Mg": 5.44}, "method": "Learned potentials made this structure. NEP89 quenched the two films, and PET-MAD relaxed them, and then, with every mass set to 25 u, melted the middle of the stack at 5000 K, held it at 3200 K for 4.5 ps, cooled it to 1400 K in 9 ps and then to 100 K, and relaxed it. r²SCAN at 500 eV (PAW, Γ point, dipole correction) then relaxed it for up to 12 steps, towards 0.12 eV/Å. Atoms tagged 0 stayed where the potentials put them, and those tagged 2 moved as one body. The undoped stacks' and crystalline oxides' values were calculated beforehand in the DFT code, with the same PAW files. A threshold shift is the vacuum step of a blank, which is the same stack with a layer of HfO₂, less this stack's.", "check_against_measurements": "This method missed its check: for six elements, differences between mean shifts were 0.32 V off, where 0.25 was allowed and predicting no change gives 0.44. That supports a large change's direction, and not its size. The other quantities are unchecked. No measured shift was compared for Ba.", "limits": "There is no silicon channel, gate metal or fixed charge, and the layer was put at the interface by hand. The potentials have no explicit long-range electrostatics. PET-MAD's energies favour large dipoles more than r²SCAN's do, so it probably exaggerates differences between layers. The slab's free faces can set its gap. The melt's height is fixed by an assumed volume for each oxide, which the added thickness mostly repeats.", "note": "This is one small glass. Its step scatters from glass to glass by 0.6 to 1.2 V, depending on the layer, so only the mean of many is a prediction. A state's shares are as the DFT code divides it among the atoms, and another division would give other shares.", "zero_of_the_shifts": "The blank only adds HfO₂ to HfO₂, which should shift nothing, yet its vacuum step lies 0.26 ± 0.05 V from that of the stack with no layer, for an unknown cause. So the zero of these shifts is unsure by about that much, and those from the blank were mostly more negative than the measured ones.", "threshold_shift_of_all_cells_V": {"mean": -0.705, "standard_error": 0.079, "cells": 128, "mean_from_the_stack_with_no_layer": -0.441}, "r2SCAN": {"vacuum_step_hafnia_less_silica_eV": -1.204, "slab_gap_eV": 3.981, "highest_filled_state_shares": {"O": 0.95, "Si": 0.04, "Hf": 0.0, "Mg": 0.01, "Ba": 0.0}, "lowest_empty_state_shares": {"O": 0.53, "Si": 0.04, "Hf": 0.25, "Mg": 0.12, "Ba": 0.06}, "threshold_shift_V": -0.587, "largest_force_left_eV_per_angstrom": 0.079, "dopants": {"Ba": {"effective_coordination_number": 4.95, "oxygen_bond_angstrom": 2.653, "share_of_its_oxygens_on_Si": 0.7, "share_of_its_oxygens_on_Hf": 0.5}, "Mg": {"effective_coordination_number": 4.29, "oxygen_bond_angstrom": 2.008, "share_of_its_oxygens_on_Si": 0.57, "share_of_its_oxygens_on_Hf": 0.61}}, "Si_O_Si_bridges": 41, "oxygens_on_one_Si": 14, "O_O_bonds": 0}, "structure_from_the_learned_potentials": {"cell_angstrom": [10.5, 10.5, 29.0], "elements": "O O Si O Si O Si O O O O Si O Si O O Si O O O O O O Si O O O O Si O O O Si Si Si O O Si O O Si O Si O O Si Si O O Si O Si Si O Si Si O O O O O O O O O O O Si O O Si Si Hf O O Hf O Hf Hf O O O O O O Hf O Hf O O O O O Hf Hf O Hf Hf O O Hf Hf O O Hf Hf Hf O O Hf O Hf O O O O O O Hf Hf O O O Hf O Hf O O O O O O O O O O O O Hf O O O Hf Hf O Mg Mg Mg O O O Ba Mg O O O Ba Mg O Mg", "tags": "1110001100010010101011111100111101111010010011000101000010111001101101012222221122122222112122221221112112112121112222121212112111211111211211211111111111111111", "positions_angstrom": [[7.05, 3.179, 10.994], [2.792, 5.449, 10.57], [1.22, 5.938, 10.585], [10.055, 2.446, 9.287], [4.059, 4.326, 6.336], [10.076, 6.903, 8.128], [4.036, 7.636, 13.23], [6.124, 5.328, 14.381], [9.13, 8.247, 6.25], [6.52, 6.773, 8.091], [8.006, 0.011, 6.182], [4.815, 9.48, 11.25], [5.602, 4.932, 6.271], [1.937, 6.441, 6.029], [1.352, 7.464, 10.04], [5.473, 0.71, 6.919], [6.889, 6.57, 13.653], [7.048, 4.171, 8.323], [7.912, 6.206, 12.431], [9.766, 10.467, 8.035], [9.132, 0.442, 10.564], [5.64, 8.464, 10.23], [3.966, 0.236, 10.431], [3.995, 1.588, 9.54], [3.169, 2.903, 10.115], [10.414, 6.266, 11.616], [3.003, 5.303, 5.491], [2.064, 6.485, 7.654], [8.908, 0.164, 12.17], [7.763, 1.254, 12.641], [0.696, 4.776, 9.568], [5.666, 7.495, 13.151], [3.913, 1.186, 6.763], [8.768, 6.246, 11.054], [6.27, 3.555, 9.624], [5.516, 10.264, 12.41], [3.305, 6.26, 13.529], [9.46, 9.825, 6.545], [5.11, 4.659, 9.942], [7.665, 1.368, 8.376], [1.809, 9.397, 6.286], [8.072, 7.366, 10.061], [6.841, 5.403, 7.268], [6.835, 9.361, 8.295], [8.597, 9.162, 12.533], [10.137, 3.738, 10.28], [6.793, 7.977, 9.15], [0.389, 10.054, 5.761], [3.007, 0.001, 6.053], [4.347, 9.836, 15.475], [3.948, 2.685, 6.044], [3.554, 4.435, 9.518], [1.074, 7.456, 8.489], [0.328, 6.162, 5.724], [9.141, 1.09, 9.051], [9.542, 6.713, 6.602], [1.146, 1.206, 15.217], [3.537, 4.511, 7.817], [5.456, 2.185, 9.241], [4.104, 0.836, 14.907], [8.832, 4.779, 10.347], [3.166, 1.264, 8.208], [1.465, 8.93, 7.849], [0.683, 9.022, 14.81], [3.636, 8.507, 11.898], [2.218, 7.992, 5.524], [5.792, 2.835, 13.384], [7.212, 2.811, 12.574], [8.254, 5.712, 6.488], [0.195, 3.273, 11.699], [6.946, 0.243, 7.425], [0.108, 0.074, 14.739], [9.828, 8.822, 23.072], [2.825, 2.324, 21.503], [8.074, 4.728, 23.499], [8.077, 0.914, 21.984], [9.823, 2.327, 21.5], [4.576, 0.914, 21.987], [4.738, 4.882, 17.928], [7.392, 8.862, 17.96], [2.825, 7.572, 21.487], [1.077, 9.966, 23.504], [6.09, 6.51, 17.61], [8.08, 9.971, 23.505], [9.827, 5.045, 21.684], [6.327, 8.823, 23.076], [6.325, 10.299, 21.695], [1.078, 6.16, 21.967], [8.051, 3.575, 19.548], [8.049, 1.058, 19.964], [4.573, 9.97, 23.509], [3.161, 1.709, 17.629], [9.832, 7.573, 21.484], [2.827, 3.578, 23.085], [6.326, 3.581, 23.08], [8.074, 2.285, 23.456], [2.959, 2.507, 19.419], [9.825, 3.579, 23.082], [9.828, 10.299, 21.688], [7.796, 7.302, 14.799], [6.934, 3.664, 15.387], [8.374, 4.959, 18.11], [4.578, 2.283, 23.46], [4.846, 3.618, 19.458], [6.235, 7.721, 19.268], [1.077, 0.913, 21.982], [9.682, 2.192, 19.335], [1.085, 6.344, 19.811], [1.076, 7.524, 23.443], [10.1, 7.618, 19.363], [1.077, 4.722, 23.5], [1.161, 5.213, 17.715], [10.21, 4.029, 18.503], [4.546, 8.881, 19.2], [6.327, 5.046, 21.679], [8.079, 7.53, 23.438], [6.322, 2.325, 21.5], [2.828, 5.043, 21.686], [2.849, 7.769, 19.288], [8.077, 6.163, 21.965], [9.927, 6.522, 17.708], [4.578, 4.727, 23.501], [8.086, 6.562, 19.688], [2.826, 8.821, 23.075], [1.102, 1.6, 19.788], [7.687, 0.325, 16.833], [1.072, 2.28, 23.457], [4.53, 6.378, 19.694], [3.487, 9.546, 16.81], [1.115, 8.844, 19.133], [6.328, 7.576, 21.486], [2.449, 6.905, 17.441], [4.354, 4.0, 16.086], [9.133, 1.351, 17.636], [9.115, 10.239, 15.366], [2.779, 3.235, 13.9], [4.58, 7.529, 23.438], [6.13, 0.967, 17.927], [6.414, 2.317, 19.359], [2.826, 10.297, 21.691], [2.723, 4.367, 18.585], [4.491, 1.172, 19.927], [4.577, 6.162, 21.965], [2.751, 2.491, 15.745], [8.159, 3.639, 13.588], [2.174, 8.316, 15.949], [6.742, 7.882, 16.323], [4.356, 0.133, 18.235], [10.282, 0.511, 13.124], [8.556, 4.538, 16.149], [6.545, 3.891, 17.571], [2.133, 1.477, 12.312], [5.963, 0.863, 13.92], [1.427, 4.039, 16.184], [3.682, 8.621, 14.541], [5.958, 9.585, 15.623], [0.035, 4.413, 13.989], [9.152, 8.543, 14.236], [7.052, 1.683, 15.479], [4.215, 4.581, 14.034]]}, "structure_after_r2SCAN": {"cell_angstrom": [10.5, 10.5, 29.0], "elements": "O O Si O Si O Si O O O O Si O Si O O Si O O O O O O Si O O O O Si O O O Si Si Si O O Si O O Si O Si O O Si Si O O Si O Si Si O Si Si O O O O O O O O O O O Si O O Si Si Hf O O Hf O Hf Hf O O O O O O Hf O Hf O O O O O Hf Hf O Hf Hf O O Hf Hf O O Hf Hf Hf O O Hf O Hf O O O O O O Hf Hf O O O Hf O Hf O O O O O O O O O O O O Hf O O O Hf Hf O Mg Mg Mg O O O Ba Mg O O O Ba Mg O Mg", "tags": "1110001100010010101011111100111101111010010011000101000010111001101101012222221122122222112122221221112112112121112222121212112111211111211211211111111111111111", "positions_angstrom": [[7.099, 3.144, 10.898], [2.786, 5.448, 10.546], [1.213, 5.931, 10.58], [10.055, 2.446, 9.287], [4.059, 4.326, 6.336], [10.076, 6.903, 8.128], [3.88, 7.536, 13.029], [5.957, 5.239, 14.173], [9.13, 8.247, 6.25], [6.52, 6.773, 8.091], [8.006, 0.011, 6.182], [4.726, 9.406, 11.161], [5.602, 4.932, 6.271], [1.937, 6.441, 6.029], [1.34, 7.457, 10.039], [5.473, 0.71, 6.919], [6.735, 6.488, 13.484], [7.048, 4.171, 8.323], [7.84, 6.129, 12.332], [9.766, 10.467, 8.035], [9.105, 0.406, 10.525], [5.573, 8.408, 10.159], [3.941, 0.219, 10.391], [3.978, 1.589, 9.542], [3.151, 2.902, 10.112], [10.374, 6.26, 11.579], [3.003, 5.303, 5.491], [2.064, 6.485, 7.654], [8.765, 0.082, 12.092], [7.596, 1.154, 12.522], [0.699, 4.771, 9.555], [5.508, 7.375, 12.934], [3.913, 1.186, 6.763], [8.745, 6.25, 10.99], [6.253, 3.542, 9.587], [5.435, 10.102, 12.362], [3.13, 6.165, 13.304], [9.46, 9.825, 6.545], [5.104, 4.64, 9.954], [7.665, 1.368, 8.376], [1.809, 9.397, 6.286], [8.079, 7.405, 10.035], [6.841, 5.403, 7.268], [6.835, 9.361, 8.295], [8.47, 9.068, 12.402], [10.097, 3.763, 10.236], [6.793, 7.977, 9.15], [0.389, 10.054, 5.761], [3.007, 0.001, 6.053], [4.136, 9.768, 15.244], [3.948, 2.685, 6.044], [3.548, 4.427, 9.51], [1.074, 7.456, 8.489], [0.328, 6.162, 5.724], [9.141, 1.09, 9.051], [9.542, 6.713, 6.602], [0.956, 1.119, 15.112], [3.537, 4.511, 7.817], [5.429, 2.181, 9.214], [3.869, 0.757, 14.665], [8.814, 4.815, 10.236], [3.166, 1.264, 8.208], [1.465, 8.93, 7.849], [0.497, 8.932, 14.664], [3.5, 8.444, 11.721], [2.218, 7.992, 5.524], [5.615, 2.763, 13.158], [7.092, 2.719, 12.462], [8.254, 5.712, 6.488], [0.093, 3.286, 11.668], [6.946, 0.243, 7.425], [-0.077, -0.011, 14.638], [9.591, 8.803, 22.806], [2.587, 2.306, 21.237], [7.836, 4.71, 23.232], [7.84, 0.896, 21.717], [9.586, 2.308, 21.234], [4.338, 0.896, 21.72], [4.488, 4.855, 17.696], [7.18, 8.828, 17.748], [2.588, 7.554, 21.22], [0.839, 9.948, 23.238], [5.822, 6.491, 17.368], [7.842, 9.952, 23.238], [9.59, 5.026, 21.418], [6.09, 8.805, 22.81], [6.088, 10.28, 21.428], [0.841, 6.141, 21.7], [7.837, 3.55, 19.331], [7.82, 1.028, 19.695], [4.336, 9.951, 23.243], [2.96, 1.66, 17.392], [9.594, 7.554, 21.218], [2.59, 3.559, 22.818], [6.089, 3.562, 22.814], [7.837, 2.266, 23.19], [2.727, 2.464, 19.166], [9.588, 3.56, 22.816], [9.591, 10.28, 21.422], [7.593, 7.243, 14.645], [6.716, 3.609, 15.241], [8.154, 4.938, 17.915], [4.34, 2.264, 23.194], [4.6, 3.588, 19.217], [5.992, 7.688, 19.029], [0.839, 0.895, 21.716], [9.464, 2.172, 19.079], [0.857, 6.333, 19.551], [0.839, 7.505, 23.176], [9.869, 7.612, 19.097], [0.84, 4.704, 23.234], [0.937, 5.177, 17.493], [9.997, 4.009, 18.288], [4.319, 8.85, 18.97], [6.089, 5.027, 21.412], [7.842, 7.512, 23.172], [6.084, 2.307, 21.233], [2.591, 5.024, 21.42], [2.625, 7.739, 19.041], [7.84, 6.145, 21.698], [9.718, 6.5, 17.455], [4.341, 4.708, 23.234], [7.855, 6.532, 19.436], [2.589, 8.802, 22.808], [0.87, 1.548, 19.534], [7.474, 0.28, 16.65], [0.835, 2.261, 23.191], [4.292, 6.343, 19.449], [3.281, 9.49, 16.584], [0.896, 8.801, 18.81], [6.091, 7.557, 21.22], [2.288, 6.823, 17.2], [4.18, 3.928, 15.849], [8.905, 1.378, 17.369], [8.926, 10.134, 15.242], [2.583, 3.153, 13.68], [4.343, 7.511, 23.172], [5.904, 0.949, 17.691], [6.186, 2.313, 19.108], [2.589, 10.279, 21.424], [2.482, 4.325, 18.365], [4.261, 1.141, 19.672], [4.34, 6.143, 21.699], [2.546, 2.438, 15.524], [8.0, 3.535, 13.503], [2.002, 8.233, 15.75], [6.506, 7.853, 16.112], [4.146, 0.1, 17.991], [10.104, 0.448, 13.046], [8.337, 4.51, 15.971], [6.32, 3.877, 17.381], [1.898, 1.377, 12.134], [5.765, 0.811, 13.778], [1.238, 3.997, 15.975], [3.519, 8.504, 14.347], [5.746, 9.554, 15.424], [-0.191, 4.45, 13.875], [8.998, 8.439, 14.108], [6.834, 1.628, 15.294], [4.052, 4.468, 13.766]]}, "run_times": ["melt and quench of 2 cells with the learned potential PET-MAD, 64 runs (160 atoms): 1,922 to 4,741 s each on 4 vCPUs (AMD EPYC, Intel Xeon).", "r²SCAN relaxation, 128 runs (160 atoms): 96 to 1,049 s each on 16 vCPUs (AMD EPYC, Intel Xeon).", "HSE06 single point, 4 runs (160 atoms): 416 to 700 s each on 16 vCPUs (AMD EPYC, Intel Xeon)."]}